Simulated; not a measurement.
{"formula": "YCrTeO6", "space_group": "P-31c", "property": "altermagnetism and spin splitting", "method": {"name": "r²SCAN+U (U = 1 eV on Cr)", "program": "dft", "known_error": "Its classing of a given order agreed with a second analysis for all 137 antiferromagnets in our tests, so it is as sure as the calculated order and structure."}, "notes": ["These values belong to the calculated collinear order, which may well not be the real one, and another order would have others.", "The values leave out spin–orbit coupling.", "The remaining notes are on the crystal's structure and ground state.", "In our tests on oxides, the gap in r²SCAN with a U missed measured ones by 0.5 eV on average, and was about as often too wide as too narrow.", "r²SCAN+U can choose the wrong magnetic order, or give one to a crystal that really has none."], "caution": "The crystal's structure or ground state is in some doubt; see the notes after the results.", "values": {"is_altermagnet": false, "largest_spin_moment_within_a_sphere_μB": 2.42}, "structure": {"cell": {"a": 5.121, "c": 9.728}, "sites": [["Y", "2b", 0, 0, 0], ["Cr", "2c", "1/3", "2/3", 0.25], ["Te", "2d", "2/3", "1/3", 0.25], ["O", "12i", 0.009, 0.3655, 0.6403]], "relaxed_in": "r²SCAN+U (U = 1 eV on Cr)", "starting_structure": "a calculated one from the Materials Project"}, "ground_state": {"method": "r²SCAN+U", "program": "dft", "energy_above_hull_meV_per_atom": 0, "magnetic_order": "antiferromagnetic"}, "notes_on_the_results": {"notes": ["In the calculated order, spins are opposed in 2/3 of the Cr–Cr pairs at 5.12 Å and in 1/3 at 5.69 Å. The real crystal's pattern can be another.", "It isn't an altermagnet, since a translation takes one spin's atoms to the other's, which makes the two spins' bands the same at every k-point. None of the orders that were searched is one.", "The remaining notes are on the crystal's structure and ground state.", "Learned potentials relaxed some other structures of this formula and put them higher, and DFT didn't calculate them, so one may still be lower."]}}